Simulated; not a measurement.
{"formula": "CsNbF6", "space_group": "R-3", "property": "lattice thermal conductivity", "of": {"temperature_K": 300}, "method": {"name": "the phonons' Boltzmann equation with three-phonon, four-phonon and isotope scattering, and wave-like tunnelling between branches, on forces from r²SCAN", "program": "The DFT code, phono3py 4.13 and FourPhonon 1.3, with our own scripts for the force constants", "known_error": "In our tests near 300 K, some in PBEsol, crystals that were too anharmonic for this method or had imaginary modes came out at 0.3 to 4 times the measured value."}, "notes": ["Wavevectors q are in the reciprocal axes of the conventional cell.", "The remaining notes are on the crystal's structure and ground state.", "The gap of a halide in r²SCAN is typically 25 to 35% too narrow, by our tests."], "caution": "Some of these results are doubtful; see the notes after them.", "structure": {"cell": {"a": 7.869, "c": 8.106}, "sites": [["Cs", "3a", 0, 0, 0], ["Nb", "3b", 0, 0, 0.5], ["F", "18f", 0.0502, 0.2162, 0.6381]], "relaxed_in": "r²SCAN", "starting_structure": "a measured one from the Crystallography Open Database"}, "values": {"conductivity_W_per_m_K": null}, "ground_state": {"method": "r²SCAN", "program": "dft", "energy_above_hull_meV_per_atom": 0, "magnetic_order": "none"}, "notes_on_the_results": {"notes": ["The conductivity isn't settled, since at 300 K the calculated widths of its phonons are on average 34.8% of their frequencies, counting none as over 100%, and we trust this perturbation theory only up to 8%. Without four-phonon scattering, whose calculated rates are unsure once they are so high, the mean width would be 10.5%. The fitted force constants give no imaginary phonon.", "The solution itself came to 0.58 W/(m K), as a mean over directions. That and the figures below may be far off, and count as no values. In our tests, crystals that were too anharmonic mostly came out at 0.4 to 0.9 times their measured conductivities, but CuI at 4 times. The force constants were fitted to the forces in 170 randomly displaced supercells, with Born charges found by perturbation theory with r²SCAN.", "By direction, the solution came to 0.55 W/(m K) in the plane of a and b, and 0.64 along c.", "The heat capacity is 1.93 MJ/(m³ K). In displacements as large as classical thermal motion's, the cubic forces are 21% of the harmonic ones. The strongest bonds set that figure, which says little of a loosely held atom. Over all the modes, most of which carry little heat, the phonons' widths are on average 34.8% of their frequencies, and would be 10.5% without four-phonon scattering. Four-phonon collisions make 52% of the scattering of those that carry the heat.", "Half of the heat is carried by phonons below 29 cm⁻¹, and nine tenths below 233, in a spectrum that reaches 681 and whose widest gap runs from 273 to 550. Half is carried by free paths of over 2.0 nm, in modes that hold 2.1% of the heat capacity. Half is carried by phonons that are faster than 1.7 km/s, and half by those that live longer than 1.2 ps. These medians follow whichever modes still carry the heat, so more scattering can raise them.", "By frequency, in steps of 100 cm⁻¹ from zero, the shares of the heat are 87, 0, 6, 0, 0, 1 and 6%. By branch, counted from the lowest at each wavevector, the first 6 carry 34, 23, 24, 2, 1 and 1%, and the other 18 together 15%.", "These are the 8 modes with the largest shares of the heat on this mesh of 1,701 wavevectors, each with its number of equivalent wavevectors, its frequency, speed and lifetime, and their joint share: branch 3 at q = (1/9, 0, 0), ×6, 15 cm⁻¹, 2.7 km/s, 5.4 ps, 3.2%; branch 2 at q = (1/9, 0, 0), ×6, 9 cm⁻¹, 1.7 km/s, 12 ps, 2.7%; branch 1 at q = (0, 1/9, 1/7), ×6, 10 cm⁻¹, 1.6 km/s, 8.9 ps, 1.6%; branch 3 at q = (1/9, 0, 1/7), ×6, 18 cm⁻¹, 2.2 km/s, 3.8 ps, 1.4%; branch 3 at q = (0, 1/9, 1/7), ×6, 18 cm⁻¹, 2.2 km/s, 3.5 ps, 1.3%; branch 1 at q = (1/9, 0, 1/7), ×6, 10 cm⁻¹, 1.7 km/s, 6.0 ps, 1.2%; branch 3 at q = (2/9, −1/9, 1/7), ×6, 26 cm⁻¹, 2.5 km/s, 2.7 ps, 1.0%; branch 3 at q = (1/9, 1/9, 0), ×6, 26 cm⁻¹, 2.6 km/s, 2.4 ps, 1.0%. The modes nearest Γ also stand for the longer waves that the mesh misses, so their shares, and those of the lowest frequencies, depend on the mesh. The four-phonon rates are sampled at random, so the lifetime and share of a mode that is scattered mostly that way can be far off.", "It would be 81% higher without four-phonon scattering, the same with one isotope of each element, and the same by relaxation times. Tunnelling between modes gives 63% of it, or 0.37 W/(m K), which is left out of the shares of the heat above. Our own correction for the longest sound waves, which phono3py's mesh samples poorly, gives 3% of the conductivity. In grains of 100 nm, whose walls scatter every phonon, it is 0.57 W/(m K), or 98% as much. That includes 0.37 W/(m K) of tunnelling, which was calculated again with the walls' scattering added to the modes' widths. Of the heat in those grains, tunnelling aside, half is carried below 30 cm⁻¹ and nine tenths below 234, and the lowest three branches carry 80%. With tunnelling, the conductivity within such a grain is 0.54 W/(m K) along a, 0.54 along b and 0.64 along c. Tunnelling isn't calculated again for the mean values without four-phonon scattering and with one isotope of each element, but is held at 0.37 W/(m K).", "By the fitted force constants, the lowest optical mode at Γ is 67 cm⁻¹, moving the atoms mostly along c, with 60% of its kinetic energy on Cs, 26% on F and 13% on Nb; and the lowest mode of the waves that double the cell, at q = (0, 1/2, 1), is 21 cm⁻¹, moving the atoms mostly along c, with 42% of its kinetic energy on Cs, 31% on F and 27% on Nb. Under 40 cm⁻¹ the fit can be off by tens of cm⁻¹, and can hide a weak instability. A mode can be low because its atoms are heavy, so these shares needn't show which atom is held most loosely.", "At 300 K its phonons are strongly damped. Heat then also shifts their frequencies, which is left out, and can change the value by a third or more.", "A separate calculation of its harmonic spectrum, by frozen waves, found no imaginary mode at its own wavevectors."]}, "run_times": {"this_property": ["Drawing of randomly displaced supercells: 2 s on 4 vCPUs (Intel Xeon).", "r²SCAN single point, 172 runs: from 6 s (32 atoms, 4 k-points) to 26 s (40 atoms, 9 k-points) on 4 vCPUs, summing to 41 min.", "r²SCAN single point, 2 runs (40 atoms, 12 k-points): 10 to 11 s each on 16 vCPUs (AMD EPYC).", "r²SCAN DFPT permittivity and Born charges with their ground state (8 atoms, 81 k-points, further k-points of its own for the field's response): 6 s on 16 vCPUs (AMD EPYC).", "phono3py and FourPhonon, phonon Boltzmann transport with three-phonon scattering and randomly sampled four-phonon processes, after a fit of force constants to given forces (8 atoms, 1,701 three-phonon q-points): 5.6 min on 16 vCPUs (AMD EPYC).", "Together these used 4.3 vCPU-hours."]}}